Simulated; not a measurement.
{"formula": "Bi3TcO7", "space_group": "P2_1", "property": "orbital make-up of the electronic states", "method": {"name": "r²SCAN, with Löwdin's projections of the states", "program": "our DFT code", "known_error": "In our tests on 61 crystals, our DFT code and VASP agreed within 0.05 eV on a centre and 1 point on a share nine times in ten, but another choice of orbitals often changes a share by 10 to 60% of itself, and typically moves a centre by 0.1 eV, or by 0.3 for an early metal's d and 0.7 for a metal's p."}, "notes": ["Our DFT code projects the states on free atoms' orbitals, made orthogonal by Löwdin's method, and our own script averages over energy, so counts and shares are approximate.", "A shell's centre is the mean energy of the middle 80% of its filled states, over all its element's atoms, and its marks are the means around their 10% and 90% points. Its count includes its share of the bonds, so a formally empty shell has one too.", "What a shell has below the lowest energy that is counted, as in the 2s bands of N, O and F, is left out, so its count can be short.", "Energies are from the Fermi level, and states are counted down to −12 eV, or −17 for Bi 6s. A shell may have gaps between its marks, so its centre is a mean and needn't be a level. Weight in a distant band can pull a mark far out, and the centre too.", "Densities of states are of both spins, and are converged to about 5%, except beside narrow peaks and in dips. Those at the Fermi level are averaged over about 0.1 eV, so beside a steep edge they take in its tail.", "The rest of the states lies in shells that aren't named, such as most elements' outer s, or in no orbital, as between the atoms. Most metals' empty p shells aren't projected on, so their neighbours' counts and shares take in part of that weight.", "These states are calculated without spin–orbit coupling, which would split Bi 6p.", "The remaining notes are on the crystal's structure and ground state.", "Without a U, r²SCAN can turn an insulating oxide or halide with moments into a metal.", "r²SCAN can give a metal moments that are too large, or that the real one lacks, and can choose the wrong order."], "structure": {"cell": {"a": 6.643, "b": 7.52, "c": 6.657, "beta": 107.8}, "sites": [["Bi", "2a", 0.0004, 0, 0.0207], ["Bi", "2a", 0.4609, 0.243, 0.95], ["Bi", "2a", 0.4786, 0.9947, 0.4911], ["Tc", "2a", 0.0041, 0.7426, 0.5034], ["O", "2a", 0.0195, 0.7808, 0.7943], ["O", "2a", 0.0505, 0.991, 0.45], ["O", "2a", 0.0684, 0.2004, 0.8075], ["O", "2a", 0.3062, 0.7054, 0.57], ["O", "2a", 0.3156, 0.2806, 0.5848], ["O", "2a", 0.3579, 0.9801, 0.1286], ["O", "2a", 0.3628, 0.5361, 0.1488]], "relaxed_in": "r²SCAN", "starting_structure": "a calculated one from the Alexandria database"}, "values": {"filled_shells": {"Bi 6s": {"electrons_per_atom": 1.8, "centre_eV": -9.24, "lower_mark_eV": -11.1, "upper_mark_eV": -1.7}, "Bi 6p": {"electrons_per_atom": 1.3, "centre_eV": -4.88, "lower_mark_eV": -6.6, "upper_mark_eV": -2.4}, "Tc 4d": {"electrons_per_atom": 4.6, "centre_eV": -4.29, "lower_mark_eV": -7.1, "upper_mark_eV": -0.4}, "O 2p": {"electrons_per_atom": 5.0, "centre_eV": -3.94, "lower_mark_eV": -6.9, "upper_mark_eV": -1.8}}, "states_at_the_fermi_level_per_eV_per_atom": 0.21, "mean_states_per_eV_per_atom_in_ranges_from_the_fermi_level": {"−1.5 to 0 eV": 0.26, "−0.3 to 0 eV": 0.21, "0 to 0.3 eV": 0.17, "0 to 1.5 eV": 0.16}, "shares_at_the_fermi_level_percent": {"Tc 4d": 46, "O 2p": 44, "Bi 6s": 4, "Bi 6p": 3, "the rest": 3}, "states_at_the_fermi_level_per_eV_per_atom_of_its_element": {"Bi 6s": 0.032, "Bi 6p": 0.025, "Tc 4d": 1.06, "O 2p": 0.15}}, "ground_state": {"method": "r²SCAN", "program": "our DFT code", "energy_above_hull_meV_per_atom": 35, "magnetic_order": "ferromagnetic"}, "notes_on_the_results": {"notes": ["Within 1.5 eV of the Fermi level the density of states, per eV and atom and averaged over about 0.1 eV, is highest (0.53) at the lower end of that range. Within 1.5 eV of the Fermi level it is lowest (0.081) at +0.45 eV.", "The remaining notes are on the crystal's structure and ground state.", "The crystal's relaxation began in space group C222_1 with 22 atoms in the primitive cell, and didn't keep that symmetry."]}, "run_times": {"this_property": ["Our DFT code, r²SCAN single point with density of states (44 atoms, 90 k-points, 540-point k-mesh for the density of states, spin-polarised): 38 min on 16 vCPUs (Intel Xeon)."]}}